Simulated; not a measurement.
{"material": "amorphous Ta₅₈Ti₃₀Nb₁₂ oxide", "family": "optical oxide films and glasses", "design": {"base": "Ta", "second": "Nb", "second_percent": 12, "third": "Ti", "third_percent": 30, "fourth": null, "fourth_percent": 0}, "nominal_atomic_percent": {"Nb": 3.58, "O": 70.15, "Ta": 17.31, "Ti": 8.96}, "method": "One cell of this glass, which learned potentials quenched from the melt and DFT then relaxed. One cell's values scatter about the glass's. Springs kept the hot anions from pairing. So fast a quench leaves more disorder than a real glass has, and the composition may really crystallise or unmix. VASP then calculated the cells in r²SCAN+rVV10 at one k-point, without spin. A cell counts as relaxed if no force is over 0.15 eV/Å. A learned potential proposes how the ions follow a strain or a field, and directions in which it slides are pinned. That can leave one cell's modulus a fifth too high. The moduli are Voigt's averages, an upper bound. Neighbours are counted within 1.32 times the cation's usual distance to its three nearest anions, and their means are over the cations. The mean bond length averages each kind of bond's median. The formation energy is from the elements' crystals and molecules, whose runs had their own cutoff and k-meshes, with no correction. The electrons' responses are plain r²SCAN's. The spectrum is of independent electrons on a finer mesh, with the empty bands raised by HSE06's shift. Tauc's line is fitted where α is 30,000 to 200,000 per cm, and no gap is given where it ends well below the cells' lowest transitions. The index is at 633 nm, from ε∞ in a finite field, with that spectrum's dispersion.", "check_against_measurements": {"summary": "Against measurements on dense films and bulk glasses of oxides and oxynitrides, this method's mean error, and its root-mean-square error in a change, were: density 1% low and 5% (45 cases); Young's modulus 18% low and 21% (29 cases); index 1% high and 3% (34 cases); dielectric constant κ 3% low and 37% (76 cases); Tauc gap 13% low and 23% (31 cases, and 1 with no value). Over amorphous materials of all sorts, they were 1% high and 2% for 50 bond lengths, and 1% high and 13% for 53 coordination numbers. No formation energy or thermal conductivity was compared.", "properties": {"density": {"bar": "met", "least_change_taken_as_resolved": "12%"}, "Young's modulus": {"bar": "missed, with an error in a change of 21% (23% among films), against a bar of 11% and 64% for predicting no change", "least_change_taken_as_resolved": "26%"}, "refractive index": {"bar": "missed, with an error in a change of 4.1% among films, against a bar of 3.5% and 19% for predicting no change", "least_change_taken_as_resolved": "7%"}, "dielectric constant κ": {"bar": "missed, with an error in a change of 37% (45% among films), against a bar of 15% and 90% for predicting no change", "least_change_taken_as_resolved": "57%"}, "Tauc gap": {"bar": "missed, with an error in a change of 23%, against a bar of 9% and 39% for predicting no change", "least_change_taken_as_resolved": "26%"}, "mean bond length": {"bar": "missed, with an error in a change of 2.7% among films, against a bar of 2% and 22% for predicting no change", "least_change_taken_as_resolved": "4%"}, "mean coordination number": {"bar": "missed, with an error in a change of 13% (15% among films), against a bar of 10% and 69% for predicting no change", "least_change_taken_as_resolved": "17%"}}}, "atoms_in_the_cell": {"Nb": 3, "O": 68, "Ta": 17, "Ti": 9}, "density_g_per_cm3": 6.325, "youngs_modulus_gpa": 81.234, "mean_coordination": 5.448, "mean_bond_length_angstrom": 1.94, "formation_energy_ev_per_atom": -3.07, "static_dielectric_constant": 20.568, "refractive_index": 2.188, "tauc_gap_ev": 4.46, "bulk_modulus_gpa": 62.351, "shear_modulus_gpa": 31.661, "electronic_dielectric_constant": 4.564, "hse06_gap_between_levels_at_gamma_ev": 4.421, "failures": [], "structure_from_the_learned_potential": {"cubic_cell_side_angstrom": 10.9, "positions_angstrom": {"Nb": [[6.683, 0.653, 4.08], [1.902, 9.894, 6.529], [10.204, 7.895, 4.648]], "O": [[8.697, 3.92, 5.104], [4.262, 4.841, 5.855], [9.15, 5.549, 7.677], [0.1, 4.08, 6.402], [6.47, 5.106, 4.319], [4.132, 4.318, 2.888], [6.261, 9.419, 8.653], [9.538, 0.761, 0.786], [3.066, 8.845, 5.434], [0.096, 9.307, 5.881], [8.448, 7.146, 4.067], [8.659, 8.229, 10.025], [8.724, 10.7, 9.037], [10.642, 1.965, 4.335], [6.167, 10.37, 6.015], [5.316, 7.446, 3.985], [7.387, 3.343, 10.11], [0.678, 0.711, 6.691], [4.52, 7.563, 9.986], [7.508, 6.278, 1.968], [4.353, 10.843, 4.294], [10.066, 4.988, 3.337], [0.791, 1.347, 9.531], [5.172, 7.924, 6.688], [2.942, 8.866, 2.508], [0.158, 7.401, 0.416], [9.319, 5.327, 0.074], [6.984, 6.658, 8.691], [3.122, 1.754, 2.461], [1.335, 5.428, 1.65], [0.458, 7.668, 3.282], [8.502, 9.039, 1.62], [6.035, 1.998, 5.185], [3.197, 4.095, 0.427], [9.632, 9.676, 3.943], [6.194, 1.457, 2.411], [2.043, 3.076, 7.839], [4.281, 10.526, 1.238], [6.575, 9.561, 3.737], [0.904, 2.714, 1.217], [2.216, 5.733, 7.232], [7.825, 3.824, 2.1], [3.56, 6.802, 1.313], [7.044, 10.738, 0.15], [9.586, 2.529, 7.871], [4.256, 4.98, 8.801], [1.48, 10.807, 4.328], [1.41, 10.882, 1.578], [1.775, 8.993, 8.109], [5.773, 5.335, 0.187], [2.823, 6.417, 3.982], [3.395, 0.064, 7.001], [4.603, 2.634, 7.63], [5.854, 8.372, 1.307], [6.722, 1.162, 8.093], [10.754, 6.636, 5.885], [0.343, 4.684, 9.246], [5.123, 1.987, 10.341], [10.862, 9.823, 10.426], [3.126, 2.412, 5.405], [1.657, 3.884, 3.736], [6.919, 3.819, 7.53], [8.379, 8.578, 7.181], [10.734, 7.329, 8.556], [2.612, 9.111, 10.688], [8.425, 0.918, 4.036], [2.029, 6.471, 10.019], [8.912, 0.224, 6.362]], "Ta": [[10.217, 0.18, 5.011], [3.947, 5.615, 10.568], [0.428, 1.099, 0.467], [2.744, 10.814, 2.975], [8.91, 9.967, 10.77], [5.636, 0.802, 0.757], [7.591, 10.377, 7.556], [7.208, 8.151, 2.528], [8.125, 5.131, 3.481], [0.024, 3.775, 4.511], [1.137, 8.336, 9.912], [0.439, 5.703, 7.668], [4.574, 5.517, 4.197], [4.386, 1.462, 6.114], [4.974, 8.95, 5.146], [8.647, 3.881, 7.009], [7.591, 4.715, 0.437]], "Ti": [[0.544, 2.111, 7.919], [4.038, 8.556, 0.852], [8.691, 7.343, 8.447], [3.387, 4.233, 7.375], [6.124, 2.624, 8.818], [0.375, 5.641, 0.083], [5.607, 7.785, 8.512], [2.553, 3.457, 2.105], [2.042, 6.982, 2.547]]}}, "structure_relaxed_by_dft": {"cubic_cell_side_angstrom": 10.856, "positions_angstrom": {"Nb": [[6.668, 0.671, 4.048], [1.902, 9.866, 6.509], [10.165, 7.855, 4.648]], "O": [[8.694, 3.917, 5.071], [4.227, 4.754, 5.774], [9.124, 5.513, 7.67], [0.092, 4.015, 6.429], [6.467, 5.056, 4.321], [4.149, 4.296, 2.808], [6.219, 9.329, 8.626], [9.46, 0.814, 0.783], [3.082, 8.808, 5.44], [0.081, 9.237, 5.886], [8.406, 7.107, 4.041], [8.638, 8.223, 10.012], [8.675, 10.677, 9.005], [10.632, 1.964, 4.302], [6.113, 10.319, 6.011], [5.348, 7.4, 3.908], [7.343, 3.309, 10.067], [0.67, 0.719, 6.666], [4.495, 7.558, 9.95], [7.48, 6.263, 1.925], [4.358, 10.782, 4.271], [10.043, 4.958, 3.285], [0.801, 1.381, 9.482], [5.216, 7.814, 6.627], [2.939, 8.829, 2.508], [0.172, 7.377, 0.453], [9.286, 5.33, 0.036], [6.965, 6.572, 8.778], [3.13, 1.753, 2.425], [1.354, 5.406, 1.654], [0.466, 7.618, 3.288], [8.463, 9.038, 1.636], [6.048, 1.982, 5.2], [3.137, 4.059, 0.371], [9.645, 9.626, 3.889], [6.169, 1.496, 2.399], [2.057, 3.085, 7.771], [4.245, 10.498, 1.246], [6.586, 9.527, 3.758], [0.892, 2.698, 1.228], [2.216, 5.76, 7.169], [7.791, 3.816, 2.045], [3.559, 6.788, 1.307], [6.966, 10.726, 0.149], [9.505, 2.483, 7.851], [4.265, 5.053, 8.729], [1.476, 10.739, 4.35], [1.383, 10.847, 1.612], [1.739, 8.965, 8.088], [5.705, 5.3, 0.197], [2.849, 6.415, 3.993], [3.383, 0.063, 7.041], [4.57, 2.659, 7.58], [5.836, 8.373, 1.291], [6.654, 1.139, 8.034], [10.704, 6.546, 5.848], [0.379, 4.638, 9.231], [5.038, 2.015, 10.269], [10.806, 9.835, 10.432], [3.106, 2.284, 5.315], [1.677, 3.897, 3.742], [6.871, 3.837, 7.51], [8.327, 8.486, 7.163], [10.686, 7.29, 8.548], [2.593, 9.118, 10.639], [8.421, 0.916, 4.024], [2.021, 6.481, 9.968], [8.875, 0.162, 6.333]], "Ta": [[10.195, 0.176, 4.982], [3.887, 5.605, 10.518], [0.408, 1.081, 0.453], [2.743, 10.773, 2.973], [8.832, 9.968, 10.765], [5.565, 0.856, 0.752], [7.551, 10.313, 7.537], [7.168, 8.109, 2.531], [8.112, 5.108, 3.442], [0.037, 3.774, 4.509], [1.108, 8.334, 9.885], [0.444, 5.675, 7.652], [4.583, 5.475, 4.136], [4.386, 1.424, 6.108], [4.986, 8.889, 5.116], [8.604, 3.854, 6.982], [7.542, 4.724, 0.393]], "Ti": [[0.536, 2.141, 7.87], [4.03, 8.547, 0.821], [8.645, 7.29, 8.464], [3.377, 4.269, 7.333], [6.072, 2.614, 8.766], [0.365, 5.61, 0.097], [5.586, 7.69, 8.476], [2.521, 3.45, 2.075], [2.051, 6.965, 2.553]]}}, "run_times": ["melt and quench on the learned potential PET-MAD-S 1.6 (with VASP's single points, to correct its pressure), 6 runs (97 to 104 atoms): 5,306 to 13,087 s each on 4 vCPUs (AMD EPYC, Intel Xeon).", "r²SCAN+rVV10 relaxation in VASP, 6 runs (97 to 104 atoms): 868 to 2,042 s each on 16 vCPUs (AMD EPYC, Intel Xeon).", "r²SCAN response to a field in VASP, 4 runs (97 to 104 atoms): 990 to 3,643 s each on 16 vCPUs (AMD EPYC, Intel Xeon).", "r²SCAN+rVV10 force constants in VASP, 4 runs (97 to 104 atoms): 815 to 1,814 s each on 16 vCPUs (AMD EPYC).", "r²SCAN+rVV10 elastic constants in VASP, 6 runs (97 to 104 atoms): 947 to 2,274 s each on 16 vCPUs (AMD EPYC, Intel Xeon).", "HSE06 levels in VASP, 4 runs (97 to 104 atoms): 180 to 545 s each on 16 vCPUs (AMD EPYC, Intel Xeon).", "r²SCAN optical spectrum in VASP, 4 runs (97 to 104 atoms): 545 to 1,532 s each on 16 vCPUs (AMD EPYC, Intel Xeon)."]}